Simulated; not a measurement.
{"formula": "RbMn(PO4)2", "space_group": "P-1", "property": "orbital make-up of the electronic states", "method": {"name": "r²SCAN+U (U = 1.7 eV on Mn), with Löwdin's projections of the states", "program": "our DFT code", "known_error": "In our tests on eleven compounds of Cr to Ni, VASP's U, which acts on other orbitals than our DFT code's, gave the d states 1 to 9 points more of the valence edge, in one made the lowest empty state another band's, and moved the d states' centre up by up to 0.4 eV and the anion's p down by up to 0.6 in the five where those were compared, while another choice of orbitals often changes a share by 10 to 60% of itself."}, "notes": ["Our DFT code projects the states on free atoms' orbitals, made orthogonal by Löwdin's method, and our own script averages over energy, so counts and shares are approximate.", "A shell's centre is the mean energy of the middle 80% of its filled states, over all its element's atoms, and its marks are the means around their 10% and 90% points. Its count includes its share of the bonds, so a formally empty shell has one too.", "What a shell has below the lowest energy that is counted, as in the 2s bands of N, O and F, is left out, so its count can be short.", "Energies are from the valence-band top, and states are counted down to −12 eV, or −17 for Rb 4p. A shell may have gaps between its marks, so its centre is a mean and needn't be a level. Weight in a distant band can pull a mark far out, and the centre too.", "The U lowers the filled states of the shell that it acts on and raises the empty ones, so these figures depend on its size.", "The shares of the highest filled and the lowest empty state are means over any states that are degenerate with them. Those within 0.3 eV can differ, since a flatter band nearby can outweigh that state.", "The rest of the states lies in shells that aren't named, such as most elements' outer s, or in no orbital, as between the atoms. Most metals' empty p shells aren't projected on, so their neighbours' counts and shares take in part of that weight.", "These states are calculated without spin–orbit coupling, which would split Rb 4p.", "The remaining notes are on the crystal's structure and ground state.", "In our tests on oxides, the gap in r²SCAN with a U missed measured ones by 0.5 eV on average, and was about as often too wide as too narrow.", "r²SCAN+U can choose the wrong magnetic order, or give one to a crystal that really has none."], "caution": "The crystal's structure or ground state is in some doubt; see the notes after the results.", "values": {"filled_shells": {"Rb 4p": {"electrons_per_atom": 6.0, "centre_eV": -7.78, "lower_mark_eV": -8.0, "upper_mark_eV": -7.6}, "Mn 3d": {"electrons_per_atom": 4.7, "centre_eV": -4.35, "lower_mark_eV": -6.9, "upper_mark_eV": -1.5}, "P 3p": {"electrons_per_atom": 1.0, "centre_eV": -4.93, "lower_mark_eV": -6.9, "upper_mark_eV": -2.1}, "O 2p": {"electrons_per_atom": 4.9, "centre_eV": -2.86, "lower_mark_eV": -6.7, "upper_mark_eV": -0.5}}, "shares_within_0.3_eV_of_the_valence_band_top_percent": {"O 2p": 95, "Mn 3d": 3, "the rest": 2}, "shares_within_0.3_eV_of_the_conduction_band_bottom_percent": {"O 2p": 94, "Mn 3d": 3, "the rest": 2}, "shares_of_the_highest_filled_state_percent": {"O 2p": 97, "Mn 3d": 2, "the rest": 2}, "shares_of_the_lowest_empty_state_percent": {"O 2p": 98, "the rest": 2}, "other_spins_edge_below_the_valence_band_top_eV": 0.24, "other_spins_edge_above_the_conduction_band_bottom_eV": 2.66, "top_and_bottom_have_opposite_spins": false}, "structure": {"cell": {"a": 4.713, "b": 4.751, "c": 8.533, "alpha": 87.01, "beta": 88.11, "gamma": 60.48}, "sites": [["Rb", "1a", 0, 0, 0], ["Mn", "1b", 0, 0, 0.5], ["P", "2i", 0.3515, 0.35, 0.3106], ["O", "2i", 0.0698, 0.679, 0.3594], ["O", "2i", 0.3186, 0.693, 0.6376], ["O", "2i", 0.3226, 0.0595, 0.3915], ["O", "2i", 0.337, 0.3174, 0.1374]], "relaxed_in": "r²SCAN+U (U = 1.7 eV on Mn)", "starting_structure": "a calculated one from the Open Quantum Materials Database"}, "ground_state": {"method": "r²SCAN+U", "program": "our DFT code", "energy_above_hull_meV_per_atom": 92, "magnetic_order": "ferromagnetic"}, "notes_on_the_results": {"notes": ["The highest energy at which Rb 4p holds most of the states is −7.52 eV, with no empty range between that and the next filled states.", "The remaining notes are on the crystal's structure and ground state.", "The crystal's relaxation began in space group P-3 with 12 atoms in the primitive cell, and didn't keep that symmetry.", "The electrons with a U may settle in several states, and this is the lowest that a search found in this cell."]}, "run_times": {"this_property": ["Our DFT code, r²SCAN+U single point with density of states (12 atoms, 196 k-points, 1,372-point k-mesh for the density of states, spin-polarised): 1.9 min on 16 vCPUs (Intel Xeon)."]}}